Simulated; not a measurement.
{"formula": "Pu2Zn17", "space_group": "R-3m", "property": "electric field gradients and quadrupole couplings", "method": {"name": "r²SCAN", "program": "dft", "known_error": "In our tests on 74 crystals, none a known magnet or with a U, 83 quadrupole couplings lay typically 10% from the measured ones, but small ones can be far off, and in four salts with nearly degenerate d orbitals Fe's Mössbauer splittings were mostly 1.6 to 3 times too large."}, "notes": ["The gradients are for atoms at rest. Vzz is the tensor's principal value of largest size. A coupling is the size of eQVzz/h, for the isotope's tabulated quadrupole moment Q (Stone, IAEA, INDC(NDS)-0833, 2021). A site's number counts its element's sites in the structure's order.", "Spin–orbit coupling is left out, which can move the gradients at and beside Pu. In our tests it moved some heavy elements' by next to nothing, and Bi's in Bi₂Se₃ by over half.", "The remaining notes are on the crystal's structure and ground state.", "A partly filled 5f shell has several states in r²SCAN, and a calculation can end in one that is up to 0.1 eV per atom above the lowest, with another gap and another ranking of the magnetic orders. In our tests, r²SCAN's volumes for metals with moments on plutonium ran from 6% too small to 10% too large.", "The ground state's moments on plutonium are the spins alone, without the orbital moments that spin–orbit coupling brings. The real moments on plutonium, and their order, may be quite different, and in many such metals they vanish.", "DFT can miss strong correlation in the 5f bands of plutonium, so the real states at the Fermi level may be quite different.", "r²SCAN can give a metal moments that are too large, or that the real one lacks, and can choose the wrong order."], "caution": "Some of these results are doubtful; see the notes after them.", "structure": {"cell": {"a": 8.901, "c": 13.045}, "sites": [["Pu", "6c", 0, 0, 0.337], ["Zn", "6c", 0, 0, 0.0998], ["Zn", "9d", 0.5, 0, 0.5], ["Zn", "18f", 0.2941, 0, 0], ["Zn", "18h", 0.1632, 0.8368, 0.4865]], "relaxed_in": "r²SCAN", "starting_structure": "a calculated one from the Materials Project"}, "values": {"sites": {"Pu": {"Vzz_1e21_V_per_m2": null}, "Zn1": {"Vzz_1e21_V_per_m2": -2.75, "asymmetry": 0.05, "Vzz_axis": "along c (towards a neighbouring Zn)", "isotope": "67Zn", "quadrupole_coupling_size_MHz": 8.1, "highest_NQR_line_MHz": 2.43}, "Zn2": {"Vzz_1e21_V_per_m2": -1.93, "asymmetry": 0.28, "Vzz_axis": "at 47° to its shortest bond (to Zn)", "isotope": "67Zn", "quadrupole_coupling_size_MHz": 5.71, "highest_NQR_line_MHz": 1.69}, "Zn3": {"Vzz_1e21_V_per_m2": -3.4, "asymmetry": 0.61, "isotope": "67Zn", "quadrupole_coupling_size_MHz": 10.0, "highest_NQR_line_MHz": 2.83}, "Zn4": {"Vzz_1e21_V_per_m2": 1.57, "asymmetry": 0.47, "isotope": "67Zn", "quadrupole_coupling_size_MHz": 4.64, "highest_NQR_line_MHz": 1.34}}}, "ground_state": {"method": "r²SCAN", "program": "dft", "energy_above_hull_meV_per_atom": 0, "magnetic_order": "antiferromagnetic"}, "notes_on_the_results": {"notes": ["In 10²¹ V/m², Vzz comes out as −16.5 (asymmetry 0.01) at Pu. That isn't given as a value, since the f shell may be partly filled, and this calculation can't be relied on for which of its orbitals are filled.", "At Zn4, a coarser mesh of k-points changes the gradient by 6%.", "The gradients are those of the magnetic state, whose order, uneven filling of the orbitals or slight distortion can give a site a gradient or an asymmetry that the structure's symmetry forbids. Where it makes a site's atoms differ, the largest is given. Vzz runs from −1.93 to −1.82 at Zn2, from −3.40 to −3.28 at Zn3 and from +1.48 to +1.57 at Zn4. An NQR line leaves out the hyperfine field of that order, which would split it."]}, "run_times": {"this_property": ["r²SCAN single point with electric field gradients, 2 runs (38 atoms, spin-polarised): 2.2 min (96 k-points) and 3.8 min (192 k-points) on 16 vCPUs (AMD EPYC)."]}}